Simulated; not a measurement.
{"formula": "NaHf2(AsO4)3", "space_group": "R-3c", "property": "vacancy", "of": {"defect": "As vacancy", "charge": 0}, "method": {"name": "r²SCAN supercell, relaxed in a fixed cell", "program": "dft", "known_error": "In 25 pure metals the vacancy's energy was 0.3 eV from the measured one on average and up to 1.1 eV off, and five vacancies other than O's in compounds with a gap were 0.2 to 1.1 eV too low; no alloy or metallic compound was checked, and of magnetic compounds only two oxides, whose O vacancies were 0.3 and 0.9 eV too high."}, "notes": ["It is in a supercell of 108 atoms that repeats every 9.3 Å.", "In the compound the chemical potential of As is at most its element's, and wherever it is lower, the vacancy costs less by as much.", "Only the neutral defect was calculated, though in a crystal with a gap a charged one may cost less.", "The values leave out spin–orbit coupling.", "The remaining notes are on the crystal's structure and ground state.", "The gap in r²SCAN is typically 20 to 30% too narrow, by our tests."], "structure": {"cell": {"a": 9.168, "c": 22.932}, "sites": [["Na", "6b", 0, 0, 0], ["Hf", "12c", 0, 0, 0.1426], ["As", "18e", 0.2909, 0, 0.25], ["O", "36f", 0.0111, 0.1923, 0.1902], ["O", "36f", 0.0227, 0.1838, 0.9166]], "relaxed_in": "r²SCAN", "starting_structure": "a calculated one from the Materials Cloud three-dimensional crystals database, as copied in the data set Massive Atomic Diversity"}, "values": {"formation_energy_with_its_atom_put_in_its_element_eV": 9.57, "the_same_with_no_atom_moved_eV": 13.97, "element_as": "black As (space group Cmce, not its usual form)", "change_of_net_moment_muB": 1.0}, "ground_state": {"method": "r²SCAN", "program": "dft", "energy_above_hull_meV_per_atom": 0, "magnetic_order": "none"}, "notes_on_the_results": {"notes": ["Relaxing moves the nearest atoms: 4 O by between 0.13 Å inwards and 0.07 Å outwards. That counts only the distance from the site, and the whole move is up to 0.96 Å. The distances that shorten by 0.4 Å or more, to under 3.6 Å, are 2 O–O from 2.74 to 1.36 Å, 2 Hf–O from 4.20 to 3.16 Å, 2 Hf–O from 4.34 to 3.43 Å, 1 Na–O from 3.88 to 3.42 Å, 2 As–O from 4.01 to 3.43 Å and 4 O–O from 3.94 to 3.19 Å.", "The crystal's gap in r²SCAN is 4.97 eV, and the vacancy leaves 1.0 electrons in it, about 0.8 eV above the valence band, and 5.0 electrons in it, about 1.4 eV above the valence band, and 1.0 electrons in it, about 1.8 eV above the valence band, and 1.0 empty states in it, about 3.3 eV above the valence band.", "A learned potential (PET-OMat) gave DFT its first guess. It also pushed the atoms around this vacancy to look for other minima, and the lowest that it reached in that way led DFT to a higher form. From the undistorted crystal, DFT reached the same energy. Eight further starting structures for DFT had a new bond or two between the vacancy's anions, or one anion moved into the empty site. Those gave no clearly lower form. Also relaxed: the same site from a starting structure with an anion in the empty site, 0.20 eV higher (its largest move is O's 1.89 Å, its shortest new contact is O–O at 1.34 Å and its highest filled level lies about 1.1 eV above the valence band); the same site from a starting structure with an anion in the empty site, 0.40 eV higher (its largest move is O's 1.77 Å, its shortest new contact is O–O at 1.33 Å and its highest filled level lies about 1.1 eV above the valence band); the same site from a pushed guess, 0.48 eV higher (its largest move is O's 2.06 Å, its shortest new contact is O–O at 1.34 Å and its highest filled level lies about 1.6 eV above the valence band); the same site from a starting structure with bonded anions, 0.51 eV higher; the same site from a starting structure with bonded anions, 0.72 eV higher; the same site from a starting structure with bonded anions, 0.75 eV higher."]}, "run_times": {"this_property": ["The learned potential PET-OMat, relaxations of a supercell with a vacancy (107 atoms, 1 defect position): 6.5 min on 16 vCPUs (AMD EPYC).", "r²SCAN relaxation in a fixed cell, 23 runs (6 k-points): from 58 s (108 atoms, 6 steps) to 5.0 min (107 atoms, 27 steps) on 16 vCPUs, summing to 67 min.", "r²SCAN single point, 24 runs (107 atoms, spin-polarised): from 50 s to 2.8 min (both of those: 6 k-points) on 16 vCPUs (AMD EPYC), summing to 29 min.", "r²SCAN single point, 2 runs (36 atoms): 14 s (3×3×3 k-mesh) and 16 s (18 k-points) on 4 vCPUs (AMD EPYC).", "Together these used 27 vCPU-hours.", "Its runs, timed or not, include those on the perfect crystal, but not any shared ones behind its element's energy."]}}